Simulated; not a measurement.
{"formula": "C12H14B2F8N2", "space_group": "P2_1/c", "property": "electric field gradients and quadrupole couplings", "method": {"name": "r²SCAN+rVV10", "program": "dft", "known_error": "In our tests on 74 crystals, 83 quadrupole couplings of various elements lay typically 10% from the measured ones, and within 25% four times in five, though small ones can be far off."}, "notes": ["The gradients are for atoms at rest. Vzz is the tensor's principal value of largest size. A coupling is the size of eQVzz/h, for the isotope's tabulated quadrupole moment Q (Stone, IAEA, INDC(NDS)-0833, 2021). A site's number counts its element's sites in the structure's order.", "Our tests had no ²H, and no ¹⁴N in a molecule. Where water or a CH₃, NH₃ or NH₄ group turns, a measured coupling is an average, and can be far smaller.", "The remaining notes are on the crystal's structure and ground state.", "In a crystal of molecules, the gap in r²SCAN+rVV10 was typically 35 to 45% narrower than by G₀W₀ in our tests."], "caution": "Some of these results are doubtful; see the notes after them.", "values": {"sites": {"C1": {"Vzz_1e21_V_per_m2": -3.47, "asymmetry": 0.61}, "C2": {"Vzz_1e21_V_per_m2": 4.44, "asymmetry": 0.1}, "C3": {"Vzz_1e21_V_per_m2": -3.69, "asymmetry": 0.65}, "C4": {"Vzz_1e21_V_per_m2": 3.2, "asymmetry": 0.21}, "C5": {"Vzz_1e21_V_per_m2": 3.23, "asymmetry": 0.24}, "C6": {"Vzz_1e21_V_per_m2": 3.43, "asymmetry": 0.34}, "H1": {"Vzz_1e21_V_per_m2": 2.69, "asymmetry": 0.07, "isotope": "2H", "quadrupole_coupling_size_MHz": 0.186, "highest_NQR_line_MHz": 0.143}, "H2": {"Vzz_1e21_V_per_m2": 2.77, "asymmetry": 0.08, "isotope": "2H", "quadrupole_coupling_size_MHz": 0.191, "highest_NQR_line_MHz": 0.147}, "H3": {"Vzz_1e21_V_per_m2": 2.72, "asymmetry": 0.08, "isotope": "2H", "quadrupole_coupling_size_MHz": 0.188, "highest_NQR_line_MHz": 0.145}, "H4": {"Vzz_1e21_V_per_m2": 2.7, "asymmetry": 0.09, "isotope": "2H", "quadrupole_coupling_size_MHz": 0.187, "highest_NQR_line_MHz": 0.144}, "H5": {"Vzz_1e21_V_per_m2": 2.74, "asymmetry": 0.09, "isotope": "2H", "quadrupole_coupling_size_MHz": 0.189, "highest_NQR_line_MHz": 0.146}, "H6": {"Vzz_1e21_V_per_m2": 2.78, "asymmetry": 0.08, "isotope": "2H", "quadrupole_coupling_size_MHz": 0.192, "highest_NQR_line_MHz": 0.148}, "H7": {"Vzz_1e21_V_per_m2": 2.8, "asymmetry": 0.06, "isotope": "2H", "quadrupole_coupling_size_MHz": 0.193, "highest_NQR_line_MHz": 0.148}, "B": {"Vzz_1e21_V_per_m2": -0.055, "asymmetry": 0.99, "isotope": "11B", "quadrupole_coupling_size_MHz": 0.054, "highest_NQR_line_MHz": 0.031}, "N": {"Vzz_1e21_V_per_m2": -1.43, "asymmetry": 0.09, "isotope": "14N", "quadrupole_coupling_size_MHz": 0.705, "highest_NQR_line_MHz": 0.544}, "F1": {"Vzz_1e21_V_per_m2": 14.0, "asymmetry": 0.01}, "F2": {"Vzz_1e21_V_per_m2": 13.9, "asymmetry": 0.04}, "F3": {"Vzz_1e21_V_per_m2": 13.9, "asymmetry": 0.01}, "F4": {"Vzz_1e21_V_per_m2": 14.2, "asymmetry": 0.06}}}, "structure": {"cell": {"a": 5.371, "b": 8.797, "c": 14.545, "beta": 103.29}, "sites": [["C", "4e", 0.0641, 0.2224, 0.0064], ["C", "4e", 0.1487, 0.5979, 0.1136], ["C", "4e", 0.2006, 0.2401, 0.8653], ["C", "4e", 0.2406, 0.1103, 0.0393], ["C", "4e", 0.3791, 0.1279, 0.8949], ["C", "4e", 0.4044, 0.0601, 0.9836], ["H", "4e", 0.0664, 0.7361, 0.9527], ["H", "4e", 0.0599, 0.5043, 0.1427], ["H", "4e", 0.1736, 0.2953, 0.7973], ["H", "4e", 0.2308, 0.5609, 0.0558], ["H", "4e", 0.2974, 0.6461, 0.1699], ["H", "4e", 0.246, 0.0657, 0.109], ["H", "4e", 0.4935, 0.0939, 0.8463], ["B", "4e", 0.3473, 0.6577, 0.8223], ["N", "4e", 0.0459, 0.2853, 0.9209], ["F", "4e", 0.2091, 0.7923, 0.8246], ["F", "4e", 0.2141, 0.5629, 0.7494], ["F", "4e", 0.3765, 0.5832, 0.9095], ["F", "4e", 0.4132, 0.1913, 0.6952]], "relaxed_in": "r²SCAN+rVV10", "starting_structure": "a measured one from the Crystallography Open Database"}, "ground_state": {"method": "r²SCAN+rVV10", "program": "dft", "energy_above_hull_meV_per_atom": 156, "magnetic_order": "none"}, "notes_on_the_results": {"notes": ["By Löwdin's projections, B's p orbital along the axis of Vzz holds 0.52 electrons, and the two across it 0.52 each on average. These counts move charge from anions to cations, so they compare only between sites with like neighbours, and to about 0.03 electron. In our tests an imbalance of under 0.2 electron followed the gradient poorly.", "Where the asymmetry is near 1, Vzz's sign and axis say little.", "The remaining notes are on the crystal's structure and ground state.", "The crystal's relaxation moved far from the starting structure.", "Its volume ends 9% smaller than in the measured structure from which it began. The calculation leaves out thermal and zero-point expansion."]}, "run_times": {"this_property": ["r²SCAN+rVV10 single point with electric field gradients (76 atoms, 60 k-points): 31 s on 16 vCPUs (Intel Xeon).", "r²SCAN+rVV10 single point (76 atoms, 60 k-points): 55 s on 16 vCPUs (Intel Xeon).", "Together these used 23 vCPU-minutes."]}}